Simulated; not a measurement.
{"formula": "ZrTiCo4", "space_group": "F-43m", "property": "optical response and colour of a metal", "method": {"name": "r²SCAN", "program": "dft", "known_error": "In our tests on 21 metals, its reflectance near 633 nm missed the measured one by 4 percentage points in the median, but by 19 to 28 in copper, TiN and AuAl₂, and in an earlier test by 38 in VN."}, "notes": ["The spectrum is that of independent particles, without local fields or spin–orbit coupling. The free electrons' damping isn't calculated, but taken as 0.1 eV. The transitions between bands are smeared by 0.1 eV, and their lifetimes, which would smooth peaks and dips, are left out.", "A reflectance is a flat surface's at normal incidence, and the colour is that of its mirror reflection in daylight. They and ε are means over polarisations. The film is free-standing and has that mean ε, and the sunlight is AM1.5G. The sphere is far smaller than the wavelength, and a value for a range is a mean over photon energy. The dip is the lowest clear local minimum from 390 to 750 nm, and its place is only rough.", "These are the figures of the magnetic order that is given, and can change much with that order. The plasma energy and colour can be far off if the moments are false.", "The lowest plasmon is taken as the first energy at which ε₁ rises through zero with an ε₂ under 2, or under 5 if that zero is sharp. The strongest peak of energy loss can lie far higher. Over 8 eV ε₁ often grazes zero, so the plasmon can be many eV wide, and another zero could have counted. Its energy hasn't been tested against measurement.", "The remaining notes are on the crystal's structure and ground state.", "r²SCAN puts the magnetic metals Cr, Fe and Co too low in energy beside many of their compounds, so one that has been made can seem unstable, most of all where that element is among its competing phases.", "r²SCAN can give a metal moments that are too large, or that the real one lacks, and can choose the wrong order."], "structure": {"cell": {"a": 6.824}, "sites": [["Zr", "4a", 0, 0, 0], ["Ti", "4c", 0.25, 0.25, 0.25], ["Co", "16e", 0.6248, 0.6248, 0.6248]], "relaxed_in": "r²SCAN", "starting_structure": "a calculated one from the Alexandria database"}, "values": {"unscreened_plasma_energy_of_free_electrons_eV": 3.27, "lowest_plasmon_eV": 9.81, "interband_onset_eV": null, "reflectance_percent": {"450 nm": 58, "550 nm": 56, "633 nm": 60, "650 nm": 61}, "permittivity_at_633_nm": {"ε1": -3.3, "ε2": 26}, "dip_in_reflectance": {"wavelength_nm": 560, "reflectance_percent": 56}, "interband_ε2": {"0.5 eV": 81, "0.75 eV": 65, "1 eV": 63, "1.25 eV": 48, "1.5 eV": 33, "2 eV": 25, "3 eV": 21, "5 eV": 7.8}, "plasmonic_quality_−ε1/ε2_at_633_nm": 0.13, "colour_CIELAB": {"L*": 80, "a*": 2, "b*": -1, "C*": 3}, "sunlight_absorbed_by_an_opaque_piece_percent": 37, "daylight_through_a_10_nm_film_percent": 18, "absorption_of_a_small_sphere_in_water_um2_per_um3": {"400 to 700 nm": 11, "700 to 1350 nm": 3.6}, "mean_interband_ε2_from_800_to_2500_nm": 57}, "ground_state": {"method": "r²SCAN", "program": "dft", "energy_above_hull_meV_per_atom": 63, "magnetic_order": "ferrimagnetic"}, "notes_on_the_results": {"notes": ["The mean ε₁ first rises through zero at 0.37 eV, but with an ε₂ of 103 that is too damped to count as a plasmon. The lowest zero that is sharp, or has little loss, is the plasmon at 9.81 eV.", "The mean ε₂ of the transitions between bands is already over 1 at 0.3 eV, the lowest energy that is looked at, so no onset is given. A clear window, in which it stays under 1 just above the plasmon, is looked for only where the plasmon lies under 5 eV.", "The absorption of a small sphere of it in water has no strong, clear peak between 0.5 and 5 eV, but rises to 65 μm² per μm³ by 5 eV. The sphere's plasmon needs ε₁ near −3.5 and a small ε₂."]}, "run_times": {"this_property": ["r²SCAN single point with independent-particle optics (6 atoms, 10×10×10 k-mesh, 107 bands, k·p interpolation between the k-points, spin-polarised): 1.7 min on 4 vCPUs (AMD EPYC)."]}}